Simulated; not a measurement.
{"formula": "LaAcO2Te", "space_group": "I4mm", "property": "lattice thermal conductivity", "of": {"temperature_K": 600}, "method": {"name": "the phonons' Boltzmann equation with three-phonon, four-phonon and isotope scattering, and wave-like tunnelling between branches, on forces from r²SCAN", "program": "The DFT code, phono3py 4.13 and FourPhonon 1.3, with our own scripts for the force constants", "known_error": "In our test of r²SCAN near 300 K on 44 crystals that are bonded in three dimensions, it lay typically 13% above single crystals' measured values and 50% above polycrystals', and one in ten was off by a factor of 2."}, "notes": ["La and Ac are ordered here on sites with like surroundings, over which a real sample may mix them at random. The conductivity is the ordered model's. Scattering by disorder is left out, so the disordered alloy's may be several times lower, above all where it mixes unlike masses.", "The conductivity is a mean over directions, for the perfect lattice as it is at 0 K, whether or not that survives to this temperature.", "The force constants were fitted to the forces in 138 randomly displaced supercells, with Born charges found by perturbation theory with r²SCAN.", "The strongest bonds set the cubic forces' share, which says little of a loosely held atom.", "The carriers' medians are weighted by the heat that each mode carries, and that of the free path needn't be the product of the other two. These medians follow whichever modes still carry the heat, so more scattering can raise them.", "The carriers' speed along a direction is only its part that way, and the figures that name no direction are of the mean.", "Branches are counted from the lowest at each wavevector.", "The phonons' mesh has 2,890 wavevectors, and a listed mode's share of the heat is that of all its equivalent wavevectors together. The modes nearest Γ also stand for the longer waves that the mesh misses, so their shares, and those of the lowest frequencies, depend on the mesh. The four-phonon rates are sampled at random, so the lifetime and share of a mode that is scattered mostly that way can be far off.", "Tunnelling between branches is in the conductivity, and is left out of the shares of the heat and of the medians.", "Ac is taken as one isotope, and the defects that radioactive decay leaves in a real crystal, which lower its conductivity, are left out.", "Wavevectors q are in the reciprocal axes of the conventional cell.", "The vibrations are calculated without spin–orbit coupling, which can shift them with such heavy atoms.", "The remaining notes are on the crystal's structure and ground state.", "The gap in r²SCAN is typically 20 to 30% too narrow, by our tests.", "With spin–orbit coupling a gap in r²SCAN is usually too narrow, so it needn't be nearer the real one than the gap without."], "caution": "Some of these results are doubtful; see the notes after them.", "structure": {"cell": {"a": 4.194, "c": 13.407}, "sites": [["La", "2a", 0, 0, 0], ["Ac", "2a", 0, 0, 0.3165], ["O", "4b", 0, 0.5, 0.4134], ["Te", "2a", 0, 0, 0.6572]], "relaxed_in": "r²SCAN", "starting_structure": "a calculated one from the Alexandria database"}, "values": {"conductivity_W_per_m_K": 3.1, "conductivity_by_axis_W_per_m_K": {"a": 3.8, "b": 3.8, "c": 1.5}, "isotopically_pure_conductivity_W_per_m_K": 3.1, "conductivity_in_100_nm_grains_W_per_m_K": 2.5, "conductivity_by_axis_within_one_100_nm_grain_W_per_m_K": {"a": 3.2, "b": 3.2, "c": 1.1}, "frequency_below_which_heat_is_carried_in_100_nm_grains_cm-1": {"50%": 65, "90%": 334}, "percent_of_heat_by_the_lowest_three_branches_in_100_nm_grains": 63, "lattice_thermal_diffusivity_mm2_per_s": 1.8, "isochoric_heat_capacity_MJ_per_m3_K": 1.71, "heat_carriers": {"median_free_path_nm": 12, "median_speed_km_per_s": 2.1, "median_lifetime_ps": 6.2, "percent_of_heat_capacity_that_carries_half_the_heat": 3.9}, "heat_carriers_along_the_best_direction": {"median_speed_km_per_s": 1.6, "median_lifetime_ps": 5.4, "percent_of_heat_capacity_that_carries_half_the_heat": 3.6}, "heat_carriers_along_the_worst_direction": {"median_speed_km_per_s": 1.6, "median_lifetime_ps": 12, "percent_of_heat_capacity_that_carries_half_the_heat": 0.41}, "frequency_below_which_heat_is_carried_cm-1": {"50%": 58, "90%": 324}, "percent_of_heat_by_frequency_cm-1": {"0 to 50": 39, "50 to 100": 39, "100 to 150": 6, "150 to 200": 1, "200 to 250": 0, "250 to 300": 2, "300 to 350": 7, "350 to 400": 3, "over 400": 3}, "percent_of_heat_by_branch": {"1": 16, "2": 34, "3": 20, "4": 4, "5": 3, "6": 2, "7 to 15": 22}, "modes_that_carry_the_most_heat": [{"branch": 3, "at": "q = (1/17, 0, 0)", "equivalent_wavevectors": 4, "frequency_cm-1": 20, "speed_km_per_s": 4.3, "lifetime_ps": 55, "percent_of_heat": 3.2}, {"branch": 2, "at": "q = (1/17, 0, 1/5)", "equivalent_wavevectors": 8, "frequency_cm-1": 16, "speed_km_per_s": 2.3, "lifetime_ps": 86, "percent_of_heat": 2.6}, {"branch": 2, "at": "q = (1/17, 1/17, 0)", "equivalent_wavevectors": 4, "frequency_cm-1": 18, "speed_km_per_s": 2.6, "lifetime_ps": 100, "percent_of_heat": 1.9}, {"branch": 3, "at": "q = (1/17, 1/17, 0)", "equivalent_wavevectors": 4, "frequency_cm-1": 28, "speed_km_per_s": 4.0, "lifetime_ps": 23, "percent_of_heat": 1.0}, {"branch": 3, "at": "q = (2/17, 1/17, 1/5)", "equivalent_wavevectors": 16, "frequency_cm-1": 45, "speed_km_per_s": 3.5, "lifetime_ps": 9.6, "percent_of_heat": 1.0}, {"branch": 2, "at": "q = (1/17, 0, 0)", "equivalent_wavevectors": 4, "frequency_cm-1": 12, "speed_km_per_s": 2.5, "lifetime_ps": 51, "percent_of_heat": 1.0}, {"branch": 2, "at": "q = (2/17, 0, 2/5)", "equivalent_wavevectors": 8, "frequency_cm-1": 31, "speed_km_per_s": 2.2, "lifetime_ps": 51, "percent_of_heat": 1.0}, {"branch": 3, "at": "q = (0, 0, 1/5)", "equivalent_wavevectors": 2, "frequency_cm-1": 18, "speed_km_per_s": 3.7, "lifetime_ps": 41, "percent_of_heat": 0.9}], "heat_capacity_weighted_anharmonic_linewidth_percent_of_frequency": 3.5, "cubic_forces_at_classical_thermal_displacements_percent_of_harmonic": 21, "four_phonon_percent_of_heat_carrying_phonons_scattering": 18, "tunnelling_percent_of_conductivity": 5}, "ground_state": {"method": "r²SCAN", "program": "dft", "energy_above_hull_meV_per_atom": 6, "magnetic_order": "none"}, "notes_on_the_results": {"notes": ["The conductivity would be 31% higher without four-phonon scattering, and 4% lower in the relaxation-time approximation.", "Our own correction for the longest sound waves, which phono3py's mesh samples poorly, gives 5% of the conductivity.", "The grains' walls are taken to scatter every phonon. The conductivity in grains includes 0.16 W/(m K) of tunnelling, which was calculated again with the walls' scattering added to the modes' widths. The values by axis within one grain include tunnelling.", "Tunnelling isn't calculated again for the mean values without four-phonon scattering and with one isotope of each element, but is held at 0.16 W/(m K).", "By the fitted force constants, the lowest optical mode at Γ is 70 cm⁻¹, moving the atoms mostly perpendicular to c, with 76% of its kinetic energy on Te and 14% on Ac; and the lowest mode of the waves that double the cell, at the zone-boundary point q = (0, 0, 1), is 29 cm⁻¹, moving the atoms mostly perpendicular to c, with 57% of its kinetic energy on Ac and 34% on La. Under 40 cm⁻¹ the fit can be off by tens of cm⁻¹, and can hide a weak instability. A mode can be low because its atoms are heavy, so these shares needn't show which atom is held most loosely.", "A separate calculation of its harmonic spectrum, by frozen waves, found no imaginary mode at its own wavevectors."]}, "run_times": {"this_property": ["Drawing of randomly displaced supercells: 1 s on 4 vCPUs (AMD EPYC).", "r²SCAN single point, 142 runs: from 21 s (20 atoms, 4 k-points) to 97 s (30 atoms, 12 k-points) on 4 vCPUs (Intel Xeon), summing to 1.8 h.", "r²SCAN DFPT permittivity and Born charges with their ground state (5 atoms, 147 k-points, 256-point k-mesh for the field's response in a reduced basis, 1,872-point k-mesh for the sum of the electric susceptibility): 6.2 min on 4 vCPUs (Intel Xeon).", "phono3py and FourPhonon, phonon Boltzmann transport with three-phonon scattering and randomly sampled four-phonon processes, after a fit of force constants to given forces (5 atoms, 2,890 three-phonon q-points): 2.8 min on 16 vCPUs (AMD EPYC).", "Together these used 8.3 vCPU-hours."]}}